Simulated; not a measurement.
{"formula": "Cd3BeTe4", "space_group": "P-43m", "property": "point defect", "of": {"defect": "Te vacancy"}, "method": {"name": "r²SCAN+rVV10 supercell at one k-point, searched from several starting structures in PBEsol, corrected for its size, and set against HSE06's band edges", "program": "VASP 6.6.1, with our DFT code for the band edges and the permittivity, and pydefect 0.10.1 for the correction", "known_error": "Seven anion vacancies' levels were 0.6 eV from measured ones on average; formation energies were 0.5 eV off for Schottky and Frenkel pairs, nearly all in halides, and a like calculation of neutral oxygen vacancies was 0.8 eV off."}, "notes": ["Charges from +2 to −4 were calculated, in a supercell of 48 atoms whose images lie 10.9 Å apart. There, at one mean-value k-point, away from Γ, VASP relaxed 20 defect structures with PBEsol, and then, with r²SCAN+rVV10, the best at each charge that the defect held. A relaxation stops, often at its first step in the second functional, once it is predicted to gain under 4 meV more in the first or 8 meV in the second, and that gain is counted. One that runs out of steps may have up to 50 meV left. The size correction (after Kumagai and Oba) uses a static permittivity of 10.2.", "The remaining notes are on the crystal's structure and ground state.", "The gap in r²SCAN+rVV10 is typically 20 to 30% too narrow, by our tests.", "With spin–orbit coupling a gap in r²SCAN+rVV10 is usually too narrow, so it needn't be nearer the real one than the gap without."], "caution": "Some of these results are doubtful; see the notes after them.", "values": {"host_band_gap_eV": 2.1, "stable_charges": [2, 0, -2], "transition_levels": [{"charges": "+2/0", "above_valence_band_eV": 0.54, "below_conduction_band_eV": 1.55}, {"charges": "0/-2", "above_valence_band_eV": 1.74, "below_conduction_band_eV": 0.36}], "formation_energy_with_fermi_level_at_valence_band_top_eV": {"+2": 0.42, "+1": 1.53, "0": 1.5, "-1": 3.52, "-2": 4.98, "-3": 7.86}, "formation_energy_with_fermi_level_in_mid_gap_eV": 1.5, "growth_for_these_energies": {"favours_the_defect": "most", "chemical_potentials_from_elements_at_0_K_eV": {"Te": -0.92}, "in_equilibrium_with": ["the phases into which the crystal would decompose, in its place", "elemental Be", "solid BeTe from the Materials Project"]}, "opposite_growth": {"chemical_potentials_from_elements_at_0_K_eV": {"Te": 0.0}, "in_equilibrium_with": ["the phases into which the crystal would decompose, in its place", "elemental Te"], "adds_to_formation_energy_eV": 0.92}, "capture_of_a_carrier": {"charge_before": -2, "captures": "hole", "zero_phonon_line_eV": 1.47, "relaxation_energy_eV": 0.23, "mean_phonon_energy_meV": null, "huang_rhys_factor": null, "classical_barrier_to_nonradiative_capture_eV": null, "emission_peak_if_radiative_eV": 1.24, "emission_width_at_300_K_eV": 0.27}}, "structure": {"cell": {"a": 6.294}, "sites": [["Cd", "3c", 0, 0.5, 0.5], ["Be", "1a", 0, 0, 0], ["Te", "4e", 0.2278, 0.2278, 0.2278]], "relaxed_in": "r²SCAN+rVV10", "starting_structure": "a calculated one, made by putting other elements into a structure from the Materials Project or the Crystallography Open Database and relaxing it with the learned potential PET-OMat"}, "ground_state": {"method": "r²SCAN+rVV10", "program": "our DFT code", "energy_above_hull_meV_per_atom": 30, "magnetic_order": "none"}, "notes_on_the_results": {"notes": ["Aligned by the mean electrostatic potential, HSE06's valence-band top lies 0.22 eV below r²SCAN+rVV10's, and its conduction-band bottom 0.16 eV above r²SCAN+rVV10's, whose gap is 1.71 eV with the supercell's settings. These values leave out spin–orbit coupling, which narrows the ground state's gap by 0.26 eV. Unless it is said below, a deep level stays put while those edges move, so its depth changes by that edge's shift.", "The level (+2/0) takes more than one electron at once (negative U), and there the charge +1 lies 0.57 eV higher. The level (0/−2) takes more than one electron at once (negative U), and there the charge −1 lies 0.27 eV higher.", "At a charge of +2, its nearest Be (at first 2.48 Å away) moves about 0.7 Å outwards, and its 3 nearest Cd (at first 2.82 Å away) move about 0.6 Å outwards. At a charge of 0, its nearest Be (at first 2.48 Å away) moves about 0.7 Å outwards, and its 3 nearest Cd (at first 2.82 Å away) move about 0.65 Å inwards. At a charge of −2, one Cd atom nearby moves 2.0 Å towards the site, and then has 1 Be at 2.48 Å and 2 Cd at 3.15 to 3.19 Å.", "These energies put the crystal 30 meV per atom above its competing phases of other formulas, which is within the functional's error, so it is taken as level with them, which narrows the chemical potentials' range or fixes them.", "At a charge of −2 the defect can capture a hole from the valence-band top, which frees 1.47 eV. The atoms then rearrange, by 18.0 amu^½ Å in mass-weighted distance, and give 0.23 eV to phonons, so the emission peaks at 1.24 eV. Of that relaxation, 0.04 eV is the correction for the cell's size, mostly for the ions' polarisation beyond it. The motion and its forces are only those within the cell. An atom moves by 1.5 Å or more, so that distance is too long if a like site lies nearer. By the forces that set off that motion, the phonons' mean energy is 30 meV, and so the Huang–Rhys factor is 7.5. That makes the band 0.19 eV wide at half its height in the cold, and 0.27 eV at 300 K. The two states' parabolas cross 1.7 eV up, which is the classical barrier to capture without light. Any error in HSE06's gap passes into these energies. This capture is at the level (−1/−2), 1.47 eV above the valence-band top and 0.63 eV below the conduction-band bottom. That isn't among the levels above, since the state at a charge of −1 misses being stable by 0.27 eV where it comes nearest. In that state, with one unpaired electron and 44% of the atoms' spin on two Cd, one Cd atom nearby moves 1.0 Å towards the site, and then has 2 Cd at 2.85 to 2.92 Å and 3 Te at 2.98 to 3.04 Å, while 2 other Cd atoms move 0.8 Å towards the site. One pair of parabolas doesn't describe so long a move, so the phonons' energy, the Huang–Rhys factor and the barrier can't be trusted. In our tests in GaN, this method's emission peaks were 0.15 to 0.9 eV too low.", "With the Fermi level at the valence-band top, the formation energy is 10.77 eV at a charge of −4. By these runs that charge is never stable, and in a larger cell the defect may not keep it.", "The size correction reaches 1.9 eV, so the energy at a charge of −3 is less sure. Only the nearest neighbours are listed, so longer bonds may be left out."]}, "run_times": {"this_property": ["Our DFT code, r²SCAN single point, 2 runs (8 atoms): 6 s (54 k-points) and 12 s (256 k-points) on 4 vCPUs (AMD EPYC).", "Our DFT code, r²SCAN single point with band energies, 2 runs (8 atoms, 54 k-points): 6 s (bands at 8 k-points) and 7 s (bands at 19 k-points) on 4 vCPUs (AMD EPYC).", "Our DFT code, HSE06 single point with band energies (8 atoms, 54 k-points, bands at 2 k-points): 37 s on 16 vCPUs (AMD EPYC).", "Our DFT code, r²SCAN single point with band energies (8 atoms, 5×5×5 k-mesh, bands at 4 k-points): 9 s on 4 vCPUs (AMD EPYC).", "Our DFT code, r²SCAN DFPT Γ-point phonons, permittivity and Born charges with their ground state (8 atoms, 54 k-points, 6×6×6 k-mesh for the density and further k-points of its own for the field's response): 1.8 min on 4 vCPUs (AMD EPYC).", "pydefect, finite-size charge corrections, 24 runs: 2 to 3 s each on 4 vCPUs (AMD EPYC), summing to 59 s.", "Its runs, timed or not, include those on the perfect crystal, and any on an element, but not those behind its hull of competing phases."]}}